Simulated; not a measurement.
{"formula": "RbTlNiBr4", "space_group": "P2_1/m", "property": "magnetic ground state among collinear orders", "method": {"name": "r²SCAN+U+rVV10 (U = 2.4 eV on Ni)", "program": "dft", "known_error": "On oxides and halides with a U in our tests, it told rightly whether a magnet has a net moment or is an antiferromagnet in 158 of 184, missed measured ordered moments by 0.3 μB on average, and gave an order to 10 of 11 that really have none. Its competing phases and elements may have used any of our builds. Put on one zero, their energies agreed within 0.13 meV per atom in nine of ten, but about one magnetic run in fifty ended in another state."}, "notes": ["The moments are spins alone, and a site's is that within a sphere whose radius is about 0.4 of its atom's shortest bond.", "A label such as Br1 counts that element's sites, in the structure's order.", "The values with spin–orbit coupling rest on a further run, with no atom moved and the spins started along c. All the others leave it out.", "In our tests on five chlorides and bromides, the gap in r²SCAN with a U was up to 1.5 eV too narrow."], "caution": "Some of these results are doubtful; see the notes after them.", "values": {"magnetic_order": "antiferromagnetic", "kind_of_order_is_decided_in_this_method": true, "net_moment_μB_per_formula_unit": 0.0, "site_moments_μB": {"Ni": [1.64, -1.64], "Br1": [0.04, -0.04], "Br2": [0.03, -0.03], "Br3": [0.05, -0.05]}, "with_spin_orbit": {"sizes_of_spin_moments_μB": {"Ni": 1.63}}, "without_it_on_the_same_k_points": {"sizes_of_spin_moments_μB": {"Ni": 1.64}}, "list_of_orders": [{"order": "the ground state's order (spins opposed in half of the Ni–Ni pairs at 5.82 Å, half at 6.38 Å and none at 7.02 Å)", "energy_meV_per_magnetic_atom": -3.4}, {"order": "spins opposed in half of the Ni–Ni pairs at 5.82 Å, half at 6.38 Å and all at 7.02 Å", "energy_meV_per_magnetic_atom": -3.3}, {"order": "spins opposed in all of the Ni–Ni pairs at 5.82 Å, all at 6.38 Å and all at 7.02 Å", "energy_meV_per_magnetic_atom": -1.1}, {"order": "spins opposed in all of the Ni–Ni pairs at 5.82 Å, all at 6.38 Å and none at 7.02 Å", "energy_meV_per_magnetic_atom": -0.9}, {"order": "parallel spins", "energy_meV_per_magnetic_atom": 0}]}, "structure": {"cell": {"a": 7.019, "b": 7.24, "c": 9.557, "beta": 110.56}, "sites": [["Rb", "2e", 0.1968, 0.25, 0.0415], ["Tl", "2e", 0.2831, 0.25, 0.5783], ["Ni", "2e", 0.7784, 0.25, 0.2144], ["Br", "2e", 0.5866, 0.25, 0.376], ["Br", "2e", 0.6429, 0.25, 0.9448], ["Br", "4f", -0.0135, 0.4979, 0.7169]], "relaxed_in": "r²SCAN+U+rVV10 (U = 2.4 eV on Ni)", "starting_structure": "a calculated one from the Alexandria database"}, "ground_state": {"method": "r²SCAN+U+rVV10", "program": "dft", "energy_above_hull_meV_per_atom": 64}, "notes_on_the_results": {"notes": ["By their coarse meshes of k-points, the list's energies can be several meV off.", "Spins are opposed in half of the Ni–Ni pairs at 5.82 Å and in half at 6.38 Å. The spins form alternating (011) layers, 5.6 Å apart.", "This is the lowest state found from 11 collinear starts. The list's distances and energies, per Ni, are from rougher runs with fewer k-points, on the structure relaxed from parallel spins. With the two compared states relaxed and with the full k-points, this state lies 3.4 meV per Ni below parallel spins. The list leaves out further states, from −0.8 up.", "The electrons with a U may settle in several states, and this is the lowest that a search found in this cell."]}}